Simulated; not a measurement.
{"formula": "ScNiSn3", "space_group": "Cmmm", "property": "Mössbauer parameters", "of": {"nucleus": "119Sn"}, "method": {"name": "r²SCAN", "program": "dft", "known_error": "In our tests its isomer shifts missed 27 measured ones by 0.12 mm/s on average, and its splittings were typically a quarter off, and too large for tin(II)."}, "notes": ["The parameters are for atoms at rest. Velocities are for the γ ray of 23.87 keV. The splitting has the sign of eQVzz, for the excited level's tabulated quadrupole moment Q of −132 mb (Stone, IAEA, INDC(NDS)-0833, 2021). A site's number counts its element's sites in the structure's order.", "The isomer shift is against CaSnO₃ or SnO₂, from the density at the nucleus by a straight line that is fitted to the measured shifts of 27 sites. How well it ranks similar crystals hasn't been tested.", "Spin–orbit coupling is left out, which can move the gradients at and beside Sn. In our tests it moved some heavy elements' by next to nothing, and Bi's in Bi₂Se₃ by over half.", "The remaining notes are on the crystal's structure and ground state.", "r²SCAN puts grey tin, the reference for Sn, about 0.1 eV per atom too far below white tin, the metal (against the real difference in Mehl et al., arXiv:2010.07168). So a metal's formation energy can be about 0.1 eV too high for each Sn atom, as our fit to measured intermetallics also finds, with a wide scatter. That changes its energy above the hull only where elemental Sn is a competing phase."], "values": {"sites": {"Sn1": {"isomer_shift_mm_per_s": 1.87, "quadrupole_splitting_mm_per_s": -1.31, "Vzz_1e21_V_per_m2": 15.7, "asymmetry": 0.24, "Vzz_axis": "along a"}, "Sn2": {"isomer_shift_mm_per_s": 1.85, "quadrupole_splitting_mm_per_s": -1.04, "Vzz_1e21_V_per_m2": 12.4, "asymmetry": 0.26, "Vzz_axis": "along c"}, "Sn3": {"isomer_shift_mm_per_s": 1.8, "quadrupole_splitting_mm_per_s": 0.83, "Vzz_1e21_V_per_m2": -9.11, "asymmetry": 0.79, "Vzz_axis": "along b (towards a neighbouring Ni)"}}, "mean_isomer_shift_mm_per_s": 1.84}, "structure": {"cell": {"a": 4.405, "b": 23.422, "c": 4.303}, "sites": [["Sc", "4i", 0, 0.1668, 0], ["Ni", "4j", 0, 0.3873, 0.5], ["Sn", "4i", 0, 0.4391, 0], ["Sn", "4j", 0, 0.0618, 0.5], ["Sn", "4j", 0, 0.2856, 0.5]], "relaxed_in": "r²SCAN", "starting_structure": "a guess, made by putting other elements into another crystal's structure, and relaxing or resizing it with learned potentials"}, "ground_state": {"method": "r²SCAN", "program": "dft", "energy_above_hull_meV_per_atom": 115, "magnetic_order": "none"}, "notes_on_the_results": {"notes": ["By Löwdin's projections, Sn1's valence shell holds 1.41 s and 2.79 p electrons, of which the p orbital along the axis of Vzz holds 0.85 electrons, and the two across it 0.97 each on average; Sn2's valence shell holds 1.41 s and 2.81 p electrons, of which the p orbital along the axis of Vzz holds 0.87 electrons, and the two across it 0.97 each on average; Sn3's valence shell holds 1.40 s and 3.11 p electrons, of which the p orbital along the axis of Vzz holds 1.05 electrons, and the two across it 1.03 each on average. These counts move charge from anions to cations, so they compare only between sites with like neighbours, and to about 0.03 electron. In our tests an imbalance of under 0.2 electron followed the gradient poorly. In a few test crystals an s electron was worth about +3.6 mm/s of shift, and a p electron −0.4."]}, "run_times": {"this_property": ["r²SCAN single point with electric field gradients, 2 runs (10 atoms): 11 s (880 k-points) and 19 s (1,980 k-points) on 16 vCPUs (AMD EPYC).", "r²SCAN single point (10 atoms, 480 k-points): 65 s on 4 vCPUs (Intel Xeon).", "Together these used 12 vCPU-minutes."]}}